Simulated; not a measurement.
{"formula": "Fe3Ga2", "space_group": "R-3m", "property": "magnetocrystalline anisotropy and orbital moments", "method": {"name": "r²SCAN with spin–orbit coupling, by second variation with a local stand-in for r²SCAN's exchange–correlation kernel in the spins' response", "program": "dft", "known_error": "On 20 ferromagnetic metals in our tests, given their measured structures and orders, it had the measured easy direction for 15 and the anisotropy constant within a factor of two for 10, but another order can reverse its sign."}, "notes": ["Orbital moments are means over a site's atoms, within atomic spheres, in second variation, and positive where parallel to the atom's spin.", "The anisotropy field is 2K/M, the magnetic hardness is √(K/μ₀M²), and the bound on the energy product is for a coercivity as large as that field.", "The finest k-mesh has 18,225 points, with 48 empty bands and a smearing of 0.1 eV.", "The anisotropy is for 0 K, and includes the dipolar energy. We haven't tested the orbital moments against measurements.", "An element's sites are numbered as they come in the structure.", "The remaining notes are on the crystal's structure and ground state.", "r²SCAN puts the magnetic metals Cr, Fe and Co too low in energy beside many of their compounds, so one that has been made can seem unstable, most of all where that element is among its competing phases.", "r²SCAN can give a metal moments that are too large, or that the real one lacks, and can choose the wrong order."], "structure": {"cell": {"a": 4.134, "c": 12.832}, "sites": [["Fe", "3a", 0, 0, 0], ["Fe", "6c", 0, 0, 0.1918], ["Ga", "6c", 0, 0, 0.3993]], "relaxed_in": "r²SCAN", "starting_structure": "a calculated one from the Alexandria database"}, "values": {"anisotropy_constant_MJ_per_m3": 0.31, "anisotropy_energy_meV_per_magnetic_atom": 0.041, "easy_axis": "c", "direction_is_clear_of_the_k_point_error": true, "anisotropy_field_T": 0.56, "magnetic_hardness_parameter": 0.45, "bound_on_the_energy_product_kJ_per_m3": 372, "spin_magnetisation_T": 1.4, "orbital_moments_μB": {"spins along c": {"Fe1": 0.07, "Fe2": 0.049}, "spins along a": {"Fe1": 0.059, "Fe2": 0.049}}}, "ground_state": {"method": "r²SCAN", "program": "dft", "energy_above_hull_meV_per_atom": 50, "magnetic_order": "ferromagnetic"}, "notes_on_the_results": {"notes": ["Spin–orbit coupling is added to the collinear state by second variation. In r²SCAN the spin moments within atomic spheres are Fe1 2.58, Fe2 2.71, Ga −0.08 μB.", "The easy axis is c. Spins at right angles to it, along a, cost 0.041 meV per magnetic atom more, so K = 0.310 MJ/m³, to within about 0.078 from the k-points and their smearing.", "In meV per magnetic atom, the energy along a less that along c is made of +0.0237 from spin–orbit coupling in second variation and +0.0172 from the dipolar fields of every atom's moment (without a sample's shape). Half the change in each element's spin–orbit energy is Fe +0.0170, Ga +0.0060. That splits what two elements cause together equally between them, and would add up to the first part if second order were exact."]}, "run_times": {"this_property": ["r²SCAN single point with force-theorem magnetic anisotropy (5 atoms, 675 k-points, spin-polarised): 43 s on 4 vCPUs (AMD EPYC).", "r²SCAN single point with force-theorem magnetic anisotropy, 2 runs (5 atoms, 675 k-points, spin-polarised): 34 s (5,400-point k-mesh for the non-self-consistent bands) and 84 s (18,225-point k-mesh for the non-self-consistent bands) on 16 vCPUs (AMD EPYC).", "pymatgen, Ewald sums of magnetic dipoles: 1 s on 4 vCPUs (AMD EPYC).", "Together these used 34 vCPU-minutes."]}}